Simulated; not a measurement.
{"formula": "ScZr2Zn3", "space_group": "P4/mmm", "property": "relaxed structure and formation energy", "method": {"name": "r²SCAN", "program": "dft", "known_error": "On alloys and other crystals with few anions or none in our tests, it missed measured formation enthalpies by 0.05 eV per atom and volumes by 1.5% on average. Its competing phases and elements may have used any of our builds. Put on one zero, their energies agreed within 0.13 meV per atom in nine of ten, but about one magnetic run in fifty ended in another state."}, "notes": ["A learned potential took the relaxation's first steps, and DFT finished it. No distortion of lower symmetry was looked for, except any that an order of spins or orbitals brings, so the crystal may be unstable against one.", "The hull is built from a list of measured and predicted phases of these elements, in the same method. Most of those were relaxed by a learned potential and then loosely by DFT, which in a few left the potential's cell as it was.", "In our tests the cohesive energies of 22 transition metals missed by 0.4 eV per atom on average, and a compound carries its elements' errors in proportion.", "The states at the Fermi level are averaged over about 0.1 eV.", "A label such as Zn1 counts that element's sites, in the structure's order.", "The formation energy is relative to hcp Sc (ferromagnetic in r²SCAN, unlike the real metal; the moments lower that metal by about 40 meV per Sc atom), ω-Zr (lower in r²SCAN than its usual form) and hcp Zn.", "Our list of phases has no other structure of this formula, so none was compared."], "values": {"formation_energy_eV_per_atom": -0.342, "energy_above_hull_meV_per_atom": 8, "cohesive_energy_eV_per_atom": 3.65, "band_gap_eV": 0.0, "states_at_fermi_level_per_eV_per_atom": 0.7, "unenhanced_sommerfeld_coefficient_mJ_per_K2_per_mol_of_atoms": 1.66, "density_g_per_cm3": 6.39, "volume_Å3_per_atom": 18.35, "magnetic_order": "none", "dimensions_of_bonding": 3, "is_polar": false, "nearest_neighbours_Å": {"Sc–Zn": 2.86, "Zr–Zn": 2.88}, "neighbours": {"Sc": "8 Zn at 2.86 Å, 4 Sc at 3.31 Å and 2 Zr at 3.35 Å", "Zr": "8 Zn (4 at 2.88 and 4 at 2.90 Å), 5 Zr (4 at 3.31 and 1 at 3.36 Å) and 1 Sc at 3.35 Å", "Zn1": "8 Zr at 2.88 Å and 6 Zn (4 at 3.31 and 2 at 3.39 Å)", "Zn2": "4 Sc at 2.86 Å, 4 Zr at 2.90 Å and 6 Zn (1 at 3.28, 4 at 3.31 and 1 at 3.39 Å)"}, "lowest_mixture_of_other_formulas": [{"formula": "ZrZn", "space_group": "Pm-3m", "share_of_atoms": 0.667, "formation_energy_eV_per_atom": -0.322, "structure_is_from": "the Materials Project"}, {"formula": "ScZn", "space_group": "Pm-3m", "share_of_atoms": 0.333, "formation_energy_eV_per_atom": -0.407, "structure_is_from": "the Materials Project"}], "energy_above_that_mixture_meV_per_atom": 8}, "structure": {"cell": {"a": 3.308, "c": 10.063}, "sites": [["Sc", "1a", 0, 0, 0], ["Zr", "2g", 0, 0, 0.3331], ["Zn", "1d", 0.5, 0.5, 0.5], ["Zn", "2h", 0.5, 0.5, 0.163]], "relaxed_in": "r²SCAN", "before_relaxation": {"source": "a calculated one from the Alexandria database", "space_group": "P4/mmm", "cell": {"a": 3.337, "c": 10.055}, "sites": [["Sc", "1a", 0, 0, 0], ["Zr", "2g", 0, 0, 0.3331], ["Zn", "1d", 0.5, 0.5, 0.5], ["Zn", "2h", 0.5, 0.5, 0.1632]]}}, "notes_on_the_results": {"notes": ["The relaxed crystal is itself among the listed phases, one from Alexandria.", "No lower state came from starting with parallel or opposed spins."]}, "run_times": {"relaxation_and_ground_state": ["The learned potential PET-MAD, first guess at the structure, which DFT may not use (6 atoms): 13 s on 4 vCPUs (Intel Xeon).", "r²SCAN single point, 17 runs: from 5 s (6 atoms, 288 k-points, light settings) to 23 s (12 atoms, 144 k-points, spin-polarised, light settings) on 4 vCPUs (Intel Xeon), summing to 3.5 min.", "r²SCAN relaxation (6 atoms, 384 k-points, 6 steps): 12 s on 4 vCPUs (Intel Xeon).", "r²SCAN relaxation (6 atoms, 768 k-points, 5 steps): 7 s on 16 vCPUs (AMD EPYC).", "r²SCAN single point with band energies (6 atoms, 392 k-points, bands at 205 k-points): 13 s on 4 vCPUs (Intel Xeon).", "Together these used 18 vCPU-minutes."]}}